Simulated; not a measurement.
{"formula": "GaN", "space_group": "P6_3mc", "property": "the gap in a hybrid whose share of exact exchange follows the crystal's screening", "method": {"name": "a dielectric-dependent hybrid, starting from the crystal as relaxed in r²SCAN", "program": "dft", "run_in": "DD-r²SCANH with spin–orbit coupling", "in_general": "DD-r²SCANH is r²SCAN with a share 1/ε∞ of exact exchange at every range. Elements beyond Ni bring spin–orbit coupling, except beside some lanthanides. Zero-point motion, narrowing wide gaps by up to 1 eV, is omitted. Allowing for both, over 39 solids (Riemelmoser et al., 2026, Nat. Commun. 17, 8323) its mean error was 0.1 eV for gaps under 4.5 eV and 0.4 above. HSE06 rivals it only below 2 eV. The DFT code gives the permittivity and the levels, and our own scripts find the band edges among them.", "caveats": ["This hybrid has no fitted number, but its authors chose r²SCAN as its base by agreement with measured band gaps, and this crystal may have been among those compared."]}, "notes": ["The DFT code calculated the crystal as relaxed in r²SCAN, with no atom moved, in the dielectric-dependent hybrid DD-r²SCANH, which here is r²SCAN with 18.4% exact exchange at every range."], "structure": {"cell": {"a": 3.183, "c": 5.183}, "sites": [["Ga", "2b", "1/3", "2/3", 0], ["N", "2b", "1/3", "2/3", 0.3769]], "relaxed_in": "r²SCAN", "starting_structure": "a calculated one from the Materials Project"}, "values": {"band_gap_by_DD-r²SCANH_in_eV": 3.68, "excess_of_the_least_direct_gap_over_the_band_gap_by_DD-r²SCANH_in_eV": 0, "electronic_permittivity_by_r²SCAN": 5.42}, "notes_on_the_results": {"notes": ["That share is the inverse of the electronic permittivity, which by perturbation theory in r²SCAN is 5.42, the mean of the principal values 5.37, 5.37 and 5.53.", "Band gap in DD-r²SCANH, with spin–orbit coupling: 3.68 eV, direct, at Γ. Without the coupling the band gap is the same."]}, "run_times": {"this_calculation": ["r²SCAN DFPT permittivity and Born charges with their ground state (4 atoms, 486 k-points, 600-point k-mesh for the field's response in a reduced basis): 54 s on 4 vCPUs (Intel Xeon).", "r²SCAN-based global hybrid single point (4 atoms, 245 k-points): 5 s on 16 vCPUs (Intel Xeon).", "r²SCAN+SOC single point with band energies (4 atoms, 144 k-points, with a search for the band edges over many further k-points): 27 s on 4 vCPUs (Intel Xeon).", "r²SCAN-based global hybrid+SOC single point (4 atoms, 245 k-points): 70 s on 16 vCPUs (Intel Xeon).", "Together these used 25 vCPU-minutes."]}}